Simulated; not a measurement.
{"step": "CH3C(CH)CH2* → CH3C(CH)CH* + H*", "face": "NiAl(110)", "about": "Part of a network of reactions for the thermal atomic layer deposition of NiAl on itself. The slab was cut from the crystal at rev-vdW-DF2's lattice (a = 2.881 Å), and is 6.2 Å thick, with its lowest 50% of atoms held and Al and Ni outermost. In rev-vdW-DF2 it had the lowest surface energy of 8 endings of 5 low-index faces that aren't polar, each in its smallest cell, at chemical potentials midway between those of the film's equilibria with its two neighbouring solids. In rev-vdW-DF2's tests of this slab with Cl, CO and an adatom, a finer k-mesh than the energies' moved an energy of adsorption by up to 0.02 eV (1.2%), a wider cell (where the site was the same) by 0.01 eV (1.1%), and more held layers by 0.04 eV (2.9%), where the percentages are of those energies' mean size.", "method": "Plane-wave PAW DFT in our DFT code. rev-vdW-DF2 made the structures and vibrations, from starts that learned potentials proposed, and r²SCAN+rVV10, optB88-vdW and RPBE are single points on those structures. optB88-vdW is close kin to rev-vdW-DF2, so their agreement shows little, and RPBE has no dispersion, so it binds large fragments too weakly. A star marks what is adsorbed. Each fragment is alone in its cell on a clean face, where a film that grows is crowded and rough. Energies are electronic, with no zero-point energy unless they say so. The slab is Al32Ni32, with its lowest 32 atoms held, in a cell of 0.94 nm² by 22.5 Å, with a dipole correction. Its k-mesh is 2×2 shifted for structures and 3×3 for energies, which are extrapolated from a Gaussian smearing of 0.2 eV. Each energy had a search for lower electronic states. rev-vdW-DF2's also tested for a magnet, and the other methods have spin only where it found one. Wavenumbers are with the slab held still, so by the reduced mass the stretch of a bond to one of its atoms is too low, by up to about half where that atom is much the lighter. Reactants and products are each at their lowest found, and apart, from runs that aren't among those timed here. Atoms count as bonded within 1.22 times the sum of their covalent radii plus 0.1 Å, and hollows of different stacking aren't told apart.", "search": "The learned potential PET-MAD began 18 scans and 40 guesses with the bonds half made, and refined the lowest, which it also tried at 24 other places. Another learned potential climbed from 32 copies of the lowest tops. DFT tried 3 of the lowest paths, and a lower one may exist. Moves between sites and conformers are taken to be faster than the step. One calculator jumped between all these structures, which is the likely cause of any warning on its trajectory's energy.", "known_errors": ["Against 15 barriers of small molecules on Ru, Rh, Ir and NiAl, derived from measurements (three are those of functionals that match molecular beams, one of them RPBE), the mean absolute error was 0.41 eV (46% of the mean size) in rev-vdW-DF2, 0.50 (55%) in r²SCAN+rVV10, 0.35 (39%) in optB88-vdW and 0.16 (18%) in RPBE. On average rev-vdW-DF2 put the 7 from the gas 0.56 eV (77%) too low, the 5 splittings on the surface 0.29 eV (31%) too low and the 3 recombinations 0.28 eV (22%) too high. In rev-vdW-DF2, 29 differences between them of over 0.2 eV (0.87 on average) were 58% off, and 86% had the right sign. So rev-vdW-DF2 missed our pass mark (0.2 eV and 25%, with differences under 50% off and 85% right in sign). RPBE met it. Trends between faces are barely tested. No measured case had a halogen, a precursor or a large ligand, or was on Mo or a silicide.", "A random 162 steps were searched again on PET-MAD alone, about three times as hard and from another seed. In rev-vdW-DF2 its top was over 0.1 eV lower (about 14% of a typical barrier) in 24, and that much higher in 11. Only 10 of the lower ones were converged saddles that lead to the products, and those were at most 0.5 eV lower.", "As a test of the program alone, VASP made r²SCAN+rVV10 single points on the same structures for 1099 steps of smaller fragments without spin. Its barriers differed from our DFT code's by a mean 0.004 eV (0.6% of their mean size), and by at most 0.03."], "outcome": "The top is a saddle that was converged on DFT's forces, with a negative curvature along its mode. DFT relaxations from its two sides gave the structures before and after it. Those could stop at 0.05 eV/Å, so either may be a shelf and no true minimum.", "top_above_the_reactants_eV": {"rev-vdW-DF2": 0.64, "r²SCAN+rVV10": 0.66, "optB88-vdW": 0.67, "RPBE": 0.67, "range": "0.03 eV, 5% of their mean size (0.03 eV without RPBE)"}, "reaction_energy_eV": {"rev-vdW-DF2": 0.04, "r²SCAN+rVV10": -0.08, "optB88-vdW": 0.07, "RPBE": 0.15, "range": "0.23 eV, of values near zero (0.15 eV without RPBE)", "signs": "differ"}, "rates": {"about": "By transition-state theory, at kT/h over the highest in free energy of the top and the two sides, with no tunnelling, diffusion or count of equivalent paths. Where two fragments meet, a constant is per site, and is to be multiplied by both coverages. The adsorbate's atoms vibrate harmonically on a rigid slab, with imaginary modes and those under 50 cm⁻¹ raised to that, which understates the entropy of what is loosely bound.", "°C": [200, 300, 400], "forward": {"rev-vdW-DF2_zero_point_change_to_the_top_eV": -0.13, "rev-vdW-DF2_prefactor_over_the_top_at_300_°C_per_s": "1.7e+13", "log10_rate_constant_per_s": {"rev-vdW-DF2": [7.7, 8.7, 9.5], "r²SCAN+rVV10": [7.6, 8.6, 9.4], "optB88-vdW": [7.5, 8.5, 9.3], "RPBE": [7.4, 8.4, 9.2], "range": [0.3, 0.3, 0.3], "range_without_RPBE": [0.2, 0.2, 0.2]}}, "backward": {"rev-vdW-DF2_zero_point_change_to_the_top_eV": 0.0, "rev-vdW-DF2_prefactor_over_the_top_at_300_°C_per_s": "1.1e+13", "log10_rate_constant_per_s": {"rev-vdW-DF2": [6.6, 7.8, 8.6], "r²SCAN+rVV10": [5.2, 6.6, 7.6], "optB88-vdW": [6.8, 7.9, 8.7], "RPBE": [7.4, 8.5, 9.2], "range": [2.2, 1.9, 1.6], "range_without_RPBE": [1.6, 1.3, 1.1]}}}, "in_rev-vdW-DF2": {"apart": {"CH3C(CH)CH2*": "C to 1 Al and 1 Ni (×2); C to 1 Ni", "CH3C(CH)CH*": "C to 1 Al and 1 Ni (×2); C to 1 Ni", "H*": "H to 1 Al and 2 Ni"}, "along_the_path": {"before": {"eV_against_the_top_on_the_structures_mesh": -0.67, "parting_C4–H6_Å": 1.14, "bonded": "C to 1 Al and 1 Ni (×2); C to 1 Ni"}, "top": {"eV_against_the_top_on_the_structures_mesh": 0.0, "parting_C4–H6_Å": 1.83, "bonded": "C to 1 Al and 1 Ni (×2); H to 1 Ni"}, "after": {"eV_against_the_top_on_the_structures_mesh": -0.33, "parting_C4–H6_Å": 2.76, "bonded": "C to 1 Al and 1 Ni (×2); H to 1 Al and 2 Ni"}}, "at_the_top": {"bonds_to_the_slab_Å": {"C1–Al(s)": [1.99], "C1–Ni(s)": [2.06], "C4–Ni(s)": [2.02], "C4–Al(s)": [2.05], "H6–Ni(s)": [1.49]}, "own_bonds_Å": {"C1–C3": 1.41, "C3–C4": 1.45, "C3–C7": 1.51}, "bader_charge_e": -1.62, "bader_charges_e": {"C1": -0.83, "C3": -0.04, "C4": -0.69, "C7": 0.02}, "work_function_eV": {"clean": 4.89, "with_it": 4.29}, "d_band_centre_of_the_bonded_atoms_when_clean_eV": -1.53, "largest_move_of_a_slab_atom_Å": 0.26, "wavenumbers_cm-1": "687i 83 116 131 254 289 316 358 406 533 568 602 737 823 869 974 992 1079 1140 1286 1334 1343 1421 1438 1873 2928 2930 2950 2991 3024", "structure_Å": "C1 0.00 0.00 1.49; H2 0.01 0.90 2.13; C3 0.76 -1.06 2.03; C4 0.66 -2.42 1.52; H5 0.84 -3.18 2.30; H6 -1.15 -2.62 1.32; C7 1.57 -0.86 3.29; H8 2.46 -1.50 3.31; H9 1.88 0.18 3.40; H10 0.95 -1.13 4.16; Al(s) -1.36 -0.27 0.07; Ni(s) 1.34 -0.12 -0.07; Al(s) 2.04 -2.71 0.03; Ni(s) -0.56 -2.85 -0.03"}}, "run_times": ["a search for a fragment's poses with the learned potential PET-MAD (74 atoms): 448 s on 16 vCPUs (AMD EPYC).", "a search for a step's saddles with the learned potential PET-MAD (74 atoms): 883 s on 16 vCPUs (AMD EPYC).", "rev-vdW-DF2 search for a saddle and its ends in our DFT code, with the learned potential PET-MAD choosing the steps, 2 runs (74 atoms): 372 to 422 s each on 16 vCPUs (AMD EPYC).", "rev-vdW-DF2 relaxation of a slab in our DFT code (64 atoms): 23 s on 16 vCPUs (AMD EPYC).", "rev-vdW-DF2 single point on a slab in our DFT code, with a search for lower electronic states, 3 runs (64 to 74 atoms): 11 to 183 s each on 16 vCPUs (AMD EPYC).", "r²SCAN+rVV10 single point on a slab in our DFT code, with a search for lower electronic states, 2 runs (64 to 74 atoms): 71 to 122 s each on 16 vCPUs (AMD EPYC).", "optB88-vdW single point on a slab in our DFT code, with a search for lower electronic states, 2 runs (64 to 74 atoms): 18 to 48 s each on 16 vCPUs (AMD EPYC).", "RPBE single point on a slab in our DFT code, with a search for lower electronic states, 2 runs (64 to 74 atoms): 17 to 38 s each on 16 vCPUs (AMD EPYC).", "searches for saddles and their ends with a learned potential, and not DFT (74 atoms): 25 s on one shared H100.", "rev-vdW-DF2 force constants of an adsorbate by finite differences in our DFT code, 2 runs (74 atoms): 316 to 339 s each on 16 vCPUs (AMD EPYC)."]}